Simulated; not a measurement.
{"formula": "Sr2Ag4InBi3", "space_group": "P-4m2", "property": "electric field gradients and quadrupole couplings", "method": {"name": "r²SCAN+rVV10", "program": "dft", "known_error": "In our tests on 74 crystals, 83 quadrupole couplings of various elements lay typically 10% from the measured ones, and within 25% four times in five, though small ones can be far off."}, "notes": ["The gradients are for atoms at rest. Vzz is the tensor's principal value of largest size. A coupling is the size of eQVzz/h, for the isotope's tabulated quadrupole moment Q (Stone, IAEA, INDC(NDS)-0833, 2021, and for Bi arXiv:2503.19488). A site's number counts its element's sites in the structure's order. The gradients are calculated with harder PAW data than usual, which can change the gradients at elements other than Bi by about a tenth.", "Spin–orbit coupling is left out, which can move the gradients at and beside In and Bi. In our tests it moved some heavy elements' by next to nothing, and Bi's in Bi₂Se₃ by over half."], "caution": "Some of these results are doubtful; see the notes after them.", "values": {"sites": {"Sr": {"Vzz_1e21_V_per_m2": 2.19, "asymmetry": 0.64, "isotope": "87Sr", "quadrupole_coupling_size_MHz": 16.2, "highest_NQR_line_MHz": 2.61}, "Ag1": {"Vzz_1e21_V_per_m2": -1.69, "asymmetry": 0.0}, "Ag2": {"Vzz_1e21_V_per_m2": -1.89, "asymmetry": 0.0}, "Ag3": {"Vzz_1e21_V_per_m2": -4.66, "asymmetry": 0.06}, "In": {"Vzz_1e21_V_per_m2": -12.0, "asymmetry": 0.0, "isotope": "115In", "quadrupole_coupling_size_MHz": 224, "highest_NQR_line_MHz": 37.3}, "Bi1": {"Vzz_1e21_V_per_m2": -38.9, "asymmetry": 0.0, "Vzz_axis": "along c", "isotope": "209Bi", "quadrupole_coupling_size_MHz": 397, "highest_NQR_line_MHz": 66.1}, "Bi2": {"Vzz_1e21_V_per_m2": 10.8, "asymmetry": 0.19, "Vzz_axis": "along c (towards a neighbouring Ag)", "isotope": "209Bi", "quadrupole_coupling_size_MHz": 110, "highest_NQR_line_MHz": 18.3}}}, "structure": {"cell": {"a": 4.655, "c": 12.403}, "sites": [["Sr", "2g", 0, 0.5, 0.2408], ["Ag", "1a", 0, 0, 0], ["Ag", "1b", 0.5, 0.5, 0], ["Ag", "2g", 0, 0.5, 0.6381], ["In", "1c", 0.5, 0.5, 0.5], ["Bi", "1d", 0, 0, 0.5], ["Bi", "2g", 0, 0.5, 0.8611]], "relaxed_in": "r²SCAN+rVV10", "starting_structure": "a calculated one from the Alexandria database"}, "ground_state": {"method": "r²SCAN+rVV10", "program": "dft", "energy_above_hull_meV_per_atom": 79, "magnetic_order": "none"}, "notes_on_the_results": {"notes": ["By Löwdin's projections, Bi1's p orbital along the axis of Vzz holds 1.34 electrons, and the two across it 1.07 each on average; Bi2's p orbital along the axis of Vzz holds 1.31 electrons, and the two across it 1.34 each on average. These counts move charge from anions to cations, so they compare only between sites with like neighbours, and to about 0.03 electron. In our tests such counts followed large changes of a gradient, but not always those of about 10%.", "At Sr, Ag1, Ag2, Ag3 and In, a coarser mesh of k-points may change the gradient by up to a quarter, or by 0.04 × 10²¹ V/m² where it is small."]}, "run_times": {"this_property": ["r²SCAN+rVV10 single point with electric field gradients, 2 runs (10 atoms, 800 eV cutoff): 52 s (726 k-points) and 96 s (1,568 k-points) on 16 vCPUs (AMD EPYC).", "r²SCAN+rVV10 single point (10 atoms, 324 k-points): 45 s on 4 vCPUs (AMD EPYC).", "Together these used 42 vCPU-minutes."]}}